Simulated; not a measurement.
{"material": "amorphous Sc₀.₇Sn₀.₃O₁.₄₁N₀.₁₆ on 4H-SiC", "family": "amorphous insulators on GaN and silicon carbide", "design": {"channel": "4H-SiC", "host": "Sc", "guest": "Sn", "share": 0.3, "nitrogen": 0.1}, "what": "one periodic stack of amorphous Sc₀.₇Sn₀.₃O₁.₄₁N₀.₁₆ and 4H-SiC(0001), with two interfaces", "formula": "Sc28Sn12C120H24N8O66Si120", "method": "Quenched from the melt with the learned potential PET-MAD, and partly relaxed in r²SCAN with the channel's inner planes held. The barriers use this stack's line-up, HSE06 edges for the channel, and dielectric-dependent PBE0 edges for the vibrating glass. The channel is two mirrored halves, whose backs are capped with hydrogen and face each other across a gap.", "check_against_measurements": {"summary": "Barriers for holes were compared with 18 photoemission values from three groups, mostly of simple oxides on GaN. A change of insulator within one group's values was 0.63 eV off, against 1.03 eV for predicting no change, but among the metal oxides alone it was hardly better than predicting no change. Barriers for electrons failed the same check (1.6 eV off, no better than no change), and oxynitrides, the interface's own dipole and the other properties are unchecked.", "properties": {"barrier for holes": {"bar": "missed, with an error in a change of 0.63 eV, where 0.5 was allowed and predicting no change gives 1.03", "least_change_taken_as_resolved": "0.65 eV"}}, "failed": {"barrier for electrons": "an error in a change of 1.63 eV, against a bar of 0.50 and 1.60 for predicting no change"}}, "known_limit": "Against 12 measured cases on GaN and SiC, ten of this method's conduction edges were within about 0.8 eV, as often high as low. MgO's was about 3 eV too low, and that of an oxide of Al and Ti 1.5 eV too high. So a change in the barrier for electrons between insulators was no better than predicting none.", "caveats": ["By our own rule, a cell is partly crystallised if its cations' strongest Bragg peak is over half a perfect crystal's. Glassy ones have 0.15 to 0.4 of it, and some lie between.", "The hybrid's gaps of these glasses can miss those of real films by about 2 eV either way. Silica's is 9.9 eV against a measured 8.9 (Afanas'ev and Stesmans, 2000), and MgO's barriers on GaN are 2.3 eV for holes and 0.1 for electrons, against a measured 1.2 and 2.8 (Supardan and colleagues, 2019)."], "quench_ps": 13.8, "partly_crystallised": false, "strongest_bragg_peak_of_the_cations": 0.313, "barriers_ev": {"electrons": null, "holes": null}, "r2scan_gap_at_one_k_point_ev": 0.043, "largest_force_left_ev_angstrom": 0.055, "structure_from_learned_potential": {"lattice_angstrom": [[9.228, 5.328, 0.0], [-9.228, 5.328, 0.0], [0.0, 0.0, 46.162]], "sites_fractional": [["Si", 0.0023, 0.5015, 0.5933], ["Si", 0.1679, 0.8354, 0.5945], ["Si", 0.0001, 0.0022, 0.5934], ["Si", 0.1699, 0.3349, 0.5942], ["Si", 0.3366, 0.669, 0.5948], ["Si", 0.3349, 0.1678, 0.5949], ["Si", 0.5026, 0.502, 0.5947], ["Si", 0.6668, 0.8338, 0.5935], ["Si", 0.4999, 0.0016, 0.5933], ["Si", 0.666, 0.3328, 0.5954], ["Si", 0.8353, 0.6717, 0.5948], ["Si", 0.8335, 0.1668, 0.5947], ["C", 0.1697, 0.6686, 0.5801], ["C", 0.3336, 0.0018, 0.5799], ["C", 0.1683, 0.1682, 0.5804], ["C", 0.3348, 0.5022, 0.5804], ["C", 0.5003, 0.8341, 0.58], ["C", 0.5005, 0.3343, 0.5805], ["C", 0.6679, 0.6678, 0.5799], ["C", 0.8334, 0.0008, 0.5798], ["C", 0.668, 0.1677, 0.5801], ["C", 0.8339, 0.5021, 0.5813], ["C", 0.0018, 0.836, 0.58], ["C", 0.0018, 0.3337, 0.5801], ["Si", 0.1675, 0.6671, 0.5395], ["Si", 0.3332, 0.0005, 0.5395], ["Si", 0.1671, 0.167, 0.5395], ["Si", 0.3334, 0.5005, 0.5396], ["Si", 0.4998, 0.8332, 0.5394], ["Si", 0.5, 0.3333, 0.5398], ["Si", 0.6669, 0.6667, 0.5395], ["Si", 0.8332, 0.0001, 0.5393], ["Si", 0.667, 0.167, 0.5396], ["Si", 0.833, 0.5003, 0.54], ["Si", 0.0002, 0.8337, 0.5395], ["Si", 0.0003, 0.3332, 0.5395], ["C", 0.1667, 0.5, 0.5256], ["C", 0.3333, 0.8333, 0.5256], ["C", 0.1667, 1.0, 0.5256], ["C", 0.3333, 0.3333, 0.5256], ["C", 0.5, 0.6667, 0.5256], ["C", 0.5, 0.1667, 0.5256], ["C", 0.6667, 0.5, 0.5256], ["C", 0.8333, 0.8333, 0.5256], ["C", 0.6667, 1.0, 0.5256], ["C", 0.8333, 0.3333, 0.5256], ["C", 0.0, 0.6667, 0.5256], ["C", 0.0, 0.1667, 0.5256], ["Si", 0.1667, 0.5, 0.4846], ["Si", 0.3333, 0.8333, 0.4846], ["Si", 0.1667, 1.0, 0.4846], ["Si", 0.3333, 0.3333, 0.4846], ["Si", 0.5, 0.6667, 0.4846], ["Si", 0.5, 0.1667, 0.4846], ["Si", 0.6667, 0.5, 0.4846], ["Si", 0.8333, 0.8333, 0.4846], ["Si", 0.6667, 1.0, 0.4846], ["Si", 0.8333, 0.3333, 0.4846], ["Si", 0.0, 0.6667, 0.4846], ["Si", 0.0, 0.1667, 0.4846], ["C", 0.1667, 0.6667, 0.4709], ["C", 0.3333, 0.0, 0.4709], ["C", 0.1667, 0.1667, 0.4709], ["C", 0.3333, 0.5, 0.4709], ["C", 0.5, 0.8333, 0.4709], ["C", 0.5, 0.3333, 0.4709], ["C", 0.6667, 0.6667, 0.4709], ["C", 0.8333, 0.0, 0.4709], ["C", 0.6667, 0.1667, 0.4709], ["C", 0.8333, 0.5, 0.4709], ["C", 0.0, 0.8333, 0.4709], ["C", 0.0, 0.3333, 0.4709], ["Si", 0.1667, 0.6667, 0.43], ["Si", 0.3333, 0.0, 0.43], ["Si", 0.1667, 0.1667, 0.43], ["Si", 0.3333, 0.5, 0.43], ["Si", 0.5, 0.8333, 0.43], ["Si", 0.5, 0.3333, 0.43], ["Si", 0.6667, 0.6667, 0.43], ["Si", 0.8333, 0.0, 0.43], ["Si", 0.6667, 0.1667, 0.43], ["Si", 0.8333, 0.5, 0.43], ["Si", 0.0, 0.8333, 0.43], ["Si", 0.0, 0.3333, 0.43], ["C", 1.0, 0.5, 0.4165], ["C", 0.1667, 0.8333, 0.4165], ["C", 0.0, 0.0, 0.4165], ["C", 0.1667, 0.3333, 0.4165], ["C", 0.3333, 0.6667, 0.4165], ["C", 0.3333, 0.1667, 0.4165], ["C", 0.5, 0.5, 0.4165], ["C", 0.6667, 0.8333, 0.4165], ["C", 0.5, 1.0, 0.4165], ["C", 0.6667, 0.3333, 0.4165], ["C", 0.8333, 0.6667, 0.4165], ["C", 0.8333, 0.1667, 0.4165], ["Si", 1.0, 0.5, 0.3755], ["Si", 0.1667, 0.8333, 0.3755], ["Si", 0.0, 0.0, 0.3755], ["Si", 0.1667, 0.3333, 0.3755], ["Si", 0.3333, 0.6667, 0.3755], ["Si", 0.3333, 0.1667, 0.3755], ["Si", 0.5, 0.5, 0.3755], ["Si", 0.6667, 0.8333, 0.3755], ["Si", 0.5, 1.0, 0.3755], ["Si", 0.6667, 0.3333, 0.3755], ["Si", 0.8333, 0.6667, 0.3755], ["Si", 0.8333, 0.1667, 0.3755], ["C", 0.1667, 0.6667, 0.3618], ["C", 0.3333, 0.0, 0.3618], ["C", 0.1667, 0.1667, 0.3618], ["C", 0.3333, 0.5, 0.3618], ["C", 0.5, 0.8333, 0.3618], ["C", 0.5, 0.3333, 0.3618], ["C", 0.6667, 0.6667, 0.3618], ["C", 0.8333, 0.0, 0.3618], ["C", 0.6667, 0.1667, 0.3618], ["C", 0.8333, 0.5, 0.3618], ["C", 0.0, 0.8333, 0.3618], ["C", 0.0, 0.3333, 0.3618], ["H", 0.1667, 0.6667, 0.3386], ["H", 0.3333, 0.0, 0.3386], ["H", 0.1667, 0.1667, 0.3386], ["H", 0.3333, 0.5, 0.3386], ["H", 0.5, 0.8333, 0.3386], ["H", 0.5, 0.3333, 0.3386], ["H", 0.6667, 0.6667, 0.3386], ["H", 0.8333, 0.0, 0.3386], ["H", 0.6667, 0.1667, 0.3386], ["H", 0.8333, 0.5, 0.3386], ["H", 0.0, 0.8333, 0.3386], ["H", 0.0, 0.3333, 0.3386], ["Si", 0.0012, 0.5048, 0.0006], ["Si", 0.1677, 0.8397, 0.0003], ["Si", 0.0023, 0.0057, 0.0004], ["Si", 0.1676, 0.3369, 0.9991], ["Si", 0.3336, 0.6726, 0.0017], ["Si", 0.3349, 0.1723, 0.0006], ["Si", 0.5002, 0.5077, 0.9972], ["Si", 0.6666, 0.8374, 0.9984], ["Si", 0.5022, 0.0057, 0.999], ["Si", 0.6696, 0.3389, 0.0015], ["Si", 0.8348, 0.6726, 0.9994], ["Si", 0.8364, 0.1748, 0.9995], ["C", 0.1663, 0.6719, 0.0142], ["C", 0.3358, 0.0047, 0.0136], ["C", 0.168, 0.1711, 0.014], ["C", 0.3335, 0.5038, 0.0133], ["C", 0.5022, 0.8392, 0.0136], ["C", 0.5018, 0.3401, 0.0133], ["C", 0.6671, 0.6714, 0.0129], ["C", 0.8337, 0.0052, 0.0129], ["C", 0.6684, 0.1707, 0.0138], ["C", 0.8354, 0.5058, 0.014], ["C", 0.0013, 0.8384, 0.0139], ["C", 0.0017, 0.3381, 0.0137], ["Si", 0.1664, 0.6674, 0.0547], ["Si", 0.334, 0.0007, 0.0544], ["Si", 0.1668, 0.1674, 0.0545], ["Si", 0.3337, 0.5003, 0.0541], ["Si", 0.5009, 0.8346, 0.0543], ["Si", 0.5003, 0.335, 0.0542], ["Si", 0.6664, 0.6674, 0.0538], ["Si", 0.8331, 0.0007, 0.054], ["Si", 0.6668, 0.1668, 0.0545], ["Si", 0.8337, 0.5012, 0.0546], ["Si", 0.0, 0.8341, 0.0545], ["Si", 0.0003, 0.3339, 0.0544], ["C", 0.1667, 0.5, 0.0681], ["C", 0.3333, 0.8333, 0.0681], ["C", 0.1667, 1.0, 0.0681], ["C", 0.3333, 0.3333, 0.0681], ["C", 0.5, 0.6667, 0.0681], ["C", 0.5, 0.1667, 0.0681], ["C", 0.6667, 0.5, 0.0681], ["C", 0.8333, 0.8333, 0.0681], ["C", 0.6667, 1.0, 0.0681], ["C", 0.8333, 0.3333, 0.0681], ["C", 0.0, 0.6667, 0.0681], ["C", 0.0, 0.1667, 0.0681], ["Si", 0.1667, 0.5, 0.1091], ["Si", 0.3333, 0.8333, 0.1091], ["Si", 0.1667, 1.0, 0.1091], ["Si", 0.3333, 0.3333, 0.1091], ["Si", 0.5, 0.6667, 0.1091], ["Si", 0.5, 0.1667, 0.1091], ["Si", 0.6667, 0.5, 0.1091], ["Si", 0.8333, 0.8333, 0.1091], ["Si", 0.6667, 1.0, 0.1091], ["Si", 0.8333, 0.3333, 0.1091], ["Si", 0.0, 0.6667, 0.1091], ["Si", 0.0, 0.1667, 0.1091], ["C", 0.1667, 0.6667, 0.1228], ["C", 0.3333, 0.0, 0.1228], ["C", 0.1667, 0.1667, 0.1228], ["C", 0.3333, 0.5, 0.1228], ["C", 0.5, 0.8333, 0.1228], ["C", 0.5, 0.3333, 0.1228], ["C", 0.6667, 0.6667, 0.1228], ["C", 0.8333, 0.0, 0.1228], ["C", 0.6667, 0.1667, 0.1228], ["C", 0.8333, 0.5, 0.1228], ["C", 0.0, 0.8333, 0.1228], ["C", 0.0, 0.3333, 0.1228], ["Si", 0.1667, 0.6667, 0.1636], ["Si", 0.3333, 0.0, 0.1636], ["Si", 0.1667, 0.1667, 0.1636], ["Si", 0.3333, 0.5, 0.1636], ["Si", 0.5, 0.8333, 0.1636], ["Si", 0.5, 0.3333, 0.1636], ["Si", 0.6667, 0.6667, 0.1636], ["Si", 0.8333, 0.0, 0.1636], ["Si", 0.6667, 0.1667, 0.1636], ["Si", 0.8333, 0.5, 0.1636], ["Si", 0.0, 0.8333, 0.1636], ["Si", 0.0, 0.3333, 0.1636], ["C", 1.0, 0.5, 0.1772], ["C", 0.1667, 0.8333, 0.1772], ["C", 0.0, 0.0, 0.1772], ["C", 0.1667, 0.3333, 0.1772], ["C", 0.3333, 0.6667, 0.1772], ["C", 0.3333, 0.1667, 0.1772], ["C", 0.5, 0.5, 0.1772], ["C", 0.6667, 0.8333, 0.1772], ["C", 0.5, 1.0, 0.1772], ["C", 0.6667, 0.3333, 0.1772], ["C", 0.8333, 0.6667, 0.1772], ["C", 0.8333, 0.1667, 0.1772], ["Si", 1.0, 0.5, 0.2182], ["Si", 0.1667, 0.8333, 0.2182], ["Si", 0.0, 0.0, 0.2182], ["Si", 0.1667, 0.3333, 0.2182], ["Si", 0.3333, 0.6667, 0.2182], ["Si", 0.3333, 0.1667, 0.2182], ["Si", 0.5, 0.5, 0.2182], ["Si", 0.6667, 0.8333, 0.2182], ["Si", 0.5, 1.0, 0.2182], ["Si", 0.6667, 0.3333, 0.2182], ["Si", 0.8333, 0.6667, 0.2182], ["Si", 0.8333, 0.1667, 0.2182], ["C", 0.1667, 0.6667, 0.2318], ["C", 0.3333, 0.0, 0.2318], ["C", 0.1667, 0.1667, 0.2318], ["C", 0.3333, 0.5, 0.2318], ["C", 0.5, 0.8333, 0.2318], ["C", 0.5, 0.3333, 0.2318], ["C", 0.6667, 0.6667, 0.2318], ["C", 0.8333, 0.0, 0.2318], ["C", 0.6667, 0.1667, 0.2318], ["C", 0.8333, 0.5, 0.2318], ["C", 0.0, 0.8333, 0.2318], ["C", 0.0, 0.3333, 0.2318], ["H", 0.1667, 0.6667, 0.255], ["H", 0.3333, 0.0, 0.255], ["H", 0.1667, 0.1667, 0.255], ["H", 0.3333, 0.5, 0.255], ["H", 0.5, 0.8333, 0.255], ["H", 0.5, 0.3333, 0.255], ["H", 0.6667, 0.6667, 0.255], ["H", 0.8333, 0.0, 0.255], ["H", 0.6667, 0.1667, 0.255], ["H", 0.8333, 0.5, 0.255], ["H", 0.0, 0.8333, 0.255], ["H", 0.0, 0.3333, 0.255], ["Sn", 0.1236, 0.5081, 0.8831], ["Sn", 0.6548, 0.728, 0.7096], ["O", 0.6531, 0.3189, 0.63], ["O", 0.1806, 0.5011, 0.6782], ["Sc", 0.8324, 0.3837, 0.9353], ["O", 0.4976, 0.5064, 0.6294], ["O", 0.594, 0.3368, 0.6923], ["O", 0.8584, 0.3374, 0.6824], ["Sc", 0.5216, 0.3528, 0.9425], ["Sc", 0.1594, 0.3478, 0.7105], ["Sc", 0.5516, 0.2422, 0.8816], ["O", 0.7532, 0.6455, 0.6874], ["Sn", 0.8396, 0.8395, 0.6553], ["Sc", 0.7833, 0.1228, 0.693], ["Sc", 0.4055, 0.2479, 0.7123], ["O", 0.4451, 0.1519, 0.75], ["N", 0.7254, 0.7939, 0.7509], ["O", 0.4258, 0.1884, 0.9146], ["Sn", 0.8106, 0.4885, 0.6944], ["O", 0.7302, 0.4842, 0.8474], ["O", 0.0088, 0.1952, 0.6848], ["O", 0.7186, 0.1899, 0.9109], ["N", 0.2467, 0.673, 0.8544], ["O", 0.8324, 0.7532, 0.8997], ["Sc", 0.1567, 0.6708, 0.6543], ["O", 0.3398, 0.1755, 0.9654], ["O", 0.2797, 0.5993, 0.9135], ["O", 0.4586, 0.5397, 0.8173], ["O", 0.0525, 0.3083, 0.9005], ["O", 0.5087, 0.0143, 0.9635], ["O", 0.2869, 0.3083, 0.7382], ["O", 0.0205, 0.7862, 0.8561], ["Sc", 0.8561, 0.1779, 0.8805], ["O", 0.8436, 0.1731, 0.6296], ["O", 0.8766, 0.9406, 0.8004], ["N", 0.1391, 0.9853, 0.7517], ["O", 0.4948, 0.9996, 0.6284], ["N", 0.4943, 0.5119, 0.9603], ["O", 0.3283, 0.6816, 0.9665], ["Sc", 0.2943, 0.6777, 0.7161], ["O", 0.3053, 0.9331, 0.8043], ["Sn", 0.0264, 0.5612, 0.7617], ["Sc", 0.8052, 0.3572, 0.826], ["Sc", 0.7466, 0.9846, 0.8231], ["N", 0.7194, 0.8991, 0.6828], ["O", 0.4485, 0.6301, 0.6971], ["O", 0.8513, 0.0319, 0.9172], ["Sn", 0.2654, 0.1888, 0.774], ["O", 0.166, 0.8262, 0.6292], ["O", 0.1398, 0.4899, 0.7377], ["Sn", 0.9784, 0.9244, 0.8766], ["Sn", 0.67, 0.0156, 0.9382], ["N", 0.5955, 0.2743, 0.8055], ["O", 0.8941, 0.03, 0.8583], ["Sc", 0.8429, 0.8383, 0.9402], ["O", 0.5284, 0.8524, 0.8337], ["O", 0.7497, 0.1334, 0.7351], ["O", 0.5851, 0.0596, 0.6795], ["Sc", 0.3178, 0.9328, 0.7601], ["Sn", 0.6565, 0.9442, 0.7567], ["Sc", 0.5113, 0.1708, 0.6568], ["Sc", 0.051, 0.1787, 0.9339], ["O", 0.6973, 0.4313, 0.9103], ["O", 0.8296, 0.4719, 0.7382], ["O", 0.9761, 0.7048, 0.7874], ["N", 0.6573, 0.0612, 0.7904], ["O", 0.3016, 0.3224, 0.6822], ["O", 0.8381, 0.6872, 0.6298], ["O", 0.666, 0.8364, 0.6288], ["Sc", 0.8494, 0.5842, 0.8822], ["O", 0.9969, 0.5606, 0.9102], ["O", 0.1719, 0.844, 0.9648], ["O", 0.3105, 0.808, 0.6834], ["O", 0.1044, 0.0322, 0.9105], ["O", 0.1753, 0.334, 0.6301], ["O", 0.3072, 0.0772, 0.6864], ["Sc", 0.2653, 0.0158, 0.9327], ["O", 0.1855, 0.6338, 0.7958], ["O", 0.9976, 0.0061, 0.6289], ["O", 0.1662, 0.7538, 0.7374], ["O", 0.8892, 0.3877, 0.7867], ["Sc", 0.9981, 0.3334, 0.6531], ["O", 0.5419, 0.8525, 0.9088], ["Sc", 0.1681, 0.6785, 0.9398], ["O", 0.4347, 0.3045, 0.8605], ["Sc", 0.1306, 0.7589, 0.8204], ["O", 0.0011, 0.5087, 0.9652], ["O", 0.0018, 0.0073, 0.9649], ["O", 0.732, 0.155, 0.8448], ["Sc", 0.1668, 0.1271, 0.6607], ["O", 0.8419, 0.6848, 0.9644], ["Sc", 0.5107, 0.0556, 0.8214], ["Sn", 0.3946, 0.841, 0.8803], ["O", 0.1556, 0.3229, 0.9644], ["O", 0.4453, 0.8354, 0.7454], ["Sc", 0.1458, 0.8693, 0.7004], ["O", 0.9337, 0.407, 0.8621], ["O", 0.0224, 0.93, 0.6803], ["O", 0.3307, 0.161, 0.6303], ["O", 0.2653, 0.8517, 0.9117], ["Sc", 0.3696, 0.6613, 0.818], ["Sc", 0.5229, 0.8763, 0.659], ["Sc", 0.6914, 0.2573, 0.7641], ["O", 0.0135, 0.6564, 0.6854], ["Sc", 0.3557, 0.4971, 0.6573], ["O", 0.4516, 0.035, 0.8647], ["Sc", 0.4623, 0.6623, 0.9386], ["Sn", 0.527, 0.4025, 0.8246], ["N", 0.6627, 0.8383, 0.9608], ["Sn", 0.9362, 0.8591, 0.7688], ["O", 0.013, 0.5013, 0.6285], ["O", 0.3436, 0.6734, 0.6311], ["O", 0.6779, 0.344, 0.9659], ["O", 0.837, 0.1874, 0.9636]]}, "structure_after_r2scan": {"lattice_angstrom": [[9.228, 5.328, 0.0], [-9.228, 5.328, 0.0], [0.0, 0.0, 46.162]], "sites_fractional": [["Si", 0.0024, 0.499, 0.5937], ["Si", 0.1679, 0.8329, 0.5948], ["Si", 0.0001, 0.9999, 0.5937], ["Si", 0.17, 0.3326, 0.5942], ["Si", 0.3371, 0.667, 0.595], ["Si", 0.3346, 0.1652, 0.595], ["Si", 0.5036, 0.5008, 0.5947], ["Si", 0.6673, 0.8327, 0.5935], ["Si", 0.4996, 0.9992, 0.5933], ["Si", 0.6668, 0.3314, 0.5956], ["Si", 0.8351, 0.6693, 0.5948], ["Si", 0.8343, 0.1654, 0.5948], ["C", 0.1685, 0.6651, 0.5802], ["C", 0.3323, 0.9986, 0.5799], ["C", 0.1673, 0.1651, 0.5805], ["C", 0.334, 0.4992, 0.5803], ["C", 0.4997, 0.8316, 0.58], ["C", 0.4994, 0.3314, 0.5805], ["C", 0.6671, 0.6654, 0.5798], ["C", 0.8328, 0.9983, 0.5797], ["C", 0.6669, 0.1648, 0.58], ["C", 0.8332, 0.4991, 0.5813], ["C", 0.0007, 0.8329, 0.58], ["C", 0.0011, 0.3311, 0.5801], ["Si", 0.1679, 0.6671, 0.5396], ["Si", 0.3334, 0.0003, 0.5395], ["Si", 0.1673, 0.1668, 0.5396], ["Si", 0.3339, 0.5005, 0.5396], ["Si", 0.5001, 0.8332, 0.5394], ["Si", 0.5004, 0.3334, 0.5398], ["Si", 0.6672, 0.6668, 0.5394], ["Si", 0.8337, 0.0003, 0.5393], ["Si", 0.6674, 0.1671, 0.5395], ["Si", 0.8334, 0.5002, 0.54], ["Si", 0.0007, 0.8338, 0.5395], ["Si", 0.0007, 0.3333, 0.5395], ["C", 0.1667, 0.5, 0.5256], ["C", 0.3333, 0.8333, 0.5256], ["C", 0.1667, 1.0, 0.5256], ["C", 0.3333, 0.3333, 0.5256], ["C", 0.5, 0.6667, 0.5256], ["C", 0.5, 0.1667, 0.5256], ["C", 0.6667, 0.5, 0.5256], ["C", 0.8333, 0.8333, 0.5256], ["C", 0.6667, 1.0, 0.5256], ["C", 0.8333, 0.3333, 0.5256], ["C", 0.0, 0.6667, 0.5256], ["C", 0.0, 0.1667, 0.5256], ["Si", 0.1667, 0.5, 0.4846], ["Si", 0.3333, 0.8333, 0.4846], ["Si", 0.1667, 1.0, 0.4846], ["Si", 0.3333, 0.3333, 0.4846], ["Si", 0.5, 0.6667, 0.4846], ["Si", 0.5, 0.1667, 0.4846], ["Si", 0.6667, 0.5, 0.4846], ["Si", 0.8333, 0.8333, 0.4846], ["Si", 0.6667, 1.0, 0.4846], ["Si", 0.8333, 0.3333, 0.4846], ["Si", 0.0, 0.6667, 0.4846], ["Si", 0.0, 0.1667, 0.4846], ["C", 0.1667, 0.6667, 0.4709], ["C", 0.3333, 0.0, 0.4709], ["C", 0.1667, 0.1667, 0.4709], ["C", 0.3333, 0.5, 0.4709], ["C", 0.5, 0.8333, 0.4709], ["C", 0.5, 0.3333, 0.4709], ["C", 0.6667, 0.6667, 0.4709], ["C", 0.8333, 0.0, 0.4709], ["C", 0.6667, 0.1667, 0.4709], ["C", 0.8333, 0.5, 0.4709], ["C", 0.0, 0.8333, 0.4709], ["C", 0.0, 0.3333, 0.4709], ["Si", 0.1667, 0.6667, 0.43], ["Si", 0.3333, 0.0, 0.43], ["Si", 0.1667, 0.1667, 0.43], ["Si", 0.3333, 0.5, 0.43], ["Si", 0.5, 0.8333, 0.43], ["Si", 0.5, 0.3333, 0.43], ["Si", 0.6667, 0.6667, 0.43], ["Si", 0.8333, 0.0, 0.43], ["Si", 0.6667, 0.1667, 0.43], ["Si", 0.8333, 0.5, 0.43], ["Si", 0.0, 0.8333, 0.43], ["Si", 0.0, 0.3333, 0.43], ["C", 1.0, 0.5, 0.4165], ["C", 0.1667, 0.8333, 0.4165], ["C", 0.0, 0.0, 0.4165], ["C", 0.1667, 0.3333, 0.4165], ["C", 0.3333, 0.6667, 0.4165], ["C", 0.3333, 0.1667, 0.4165], ["C", 0.5, 0.5, 0.4165], ["C", 0.6667, 0.8333, 0.4165], ["C", 0.5, 1.0, 0.4165], ["C", 0.6667, 0.3333, 0.4165], ["C", 0.8333, 0.6667, 0.4165], ["C", 0.8333, 0.1667, 0.4165], ["Si", 1.0, 0.5, 0.3755], ["Si", 0.1667, 0.8333, 0.3755], ["Si", 0.0, 0.0, 0.3755], ["Si", 0.1667, 0.3333, 0.3755], ["Si", 0.3333, 0.6667, 0.3755], ["Si", 0.3333, 0.1667, 0.3755], ["Si", 0.5, 0.5, 0.3755], ["Si", 0.6667, 0.8333, 0.3755], ["Si", 0.5, 1.0, 0.3755], ["Si", 0.6667, 0.3333, 0.3755], ["Si", 0.8333, 0.6667, 0.3755], ["Si", 0.8333, 0.1667, 0.3755], ["C", 0.1667, 0.6667, 0.3618], ["C", 0.3333, 0.0, 0.3618], ["C", 0.1667, 0.1667, 0.3618], ["C", 0.3333, 0.5, 0.3618], ["C", 0.5, 0.8333, 0.3618], ["C", 0.5, 0.3333, 0.3618], ["C", 0.6667, 0.6667, 0.3618], ["C", 0.8333, 0.0, 0.3618], ["C", 0.6667, 0.1667, 0.3618], ["C", 0.8333, 0.5, 0.3618], ["C", 0.0, 0.8333, 0.3618], ["C", 0.0, 0.3333, 0.3618], ["H", 0.1667, 0.6667, 0.3386], ["H", 0.3333, 0.0, 0.3386], ["H", 0.1667, 0.1667, 0.3386], ["H", 0.3333, 0.5, 0.3386], ["H", 0.5, 0.8333, 0.3386], ["H", 0.5, 0.3333, 0.3386], ["H", 0.6667, 0.6667, 0.3386], ["H", 0.8333, 0.0, 0.3386], ["H", 0.6667, 0.1667, 0.3386], ["H", 0.8333, 0.5, 0.3386], ["H", 0.0, 0.8333, 0.3386], ["H", 0.0, 0.3333, 0.3386], ["Si", 0.9983, 0.4999, 0.0006], ["Si", 0.1654, 0.8338, 0.0005], ["Si", 0.0004, 0.0007, 0.0007], ["Si", 0.1652, 0.3328, 0.9991], ["Si", 0.3313, 0.6678, 0.0016], ["Si", 0.3322, 0.1681, 0.0003], ["Si", 0.4991, 0.5023, 0.9972], ["Si", 0.665, 0.8325, 0.9986], ["Si", 0.5003, 0.0012, 0.9987], ["Si", 0.6672, 0.3341, 0.0014], ["Si", 0.8331, 0.6679, 0.9995], ["Si", 0.834, 0.1705, 0.9997], ["C", 0.1642, 0.6667, 0.0142], ["C", 0.3336, 0.0007, 0.0131], ["C", 0.1661, 0.1673, 0.0139], ["C", 0.3318, 0.4999, 0.0131], ["C", 0.4998, 0.8348, 0.0134], ["C", 0.4996, 0.3352, 0.0131], ["C", 0.6654, 0.6669, 0.0129], ["C", 0.8321, 0.0014, 0.0128], ["C", 0.6661, 0.1664, 0.0136], ["C", 0.8329, 0.5013, 0.0139], ["C", 0.9995, 0.8338, 0.014], ["C", 0.9994, 0.3341, 0.0136], ["Si", 0.1661, 0.6666, 0.0547], ["Si", 0.3338, 0.0002, 0.0542], ["Si", 0.1667, 0.1669, 0.0544], ["Si", 0.3336, 0.4997, 0.054], ["Si", 0.5006, 0.834, 0.0542], ["Si", 0.5, 0.3344, 0.0541], ["Si", 0.6661, 0.6666, 0.0538], ["Si", 0.8329, 0.0002, 0.054], ["Si", 0.6665, 0.1662, 0.0544], ["Si", 0.8334, 0.5006, 0.0546], ["Si", 1.0, 0.8335, 0.0545], ["Si", 0.0001, 0.3334, 0.0544], ["C", 0.1667, 0.5, 0.0681], ["C", 0.3333, 0.8333, 0.0681], ["C", 0.1667, 1.0, 0.0681], ["C", 0.3333, 0.3333, 0.0681], ["C", 0.5, 0.6667, 0.0681], ["C", 0.5, 0.1667, 0.0681], ["C", 0.6667, 0.5, 0.0681], ["C", 0.8333, 0.8333, 0.0681], ["C", 0.6667, 1.0, 0.0681], ["C", 0.8333, 0.3333, 0.0681], ["C", 0.0, 0.6667, 0.0681], ["C", 0.0, 0.1667, 0.0681], ["Si", 0.1667, 0.5, 0.1091], ["Si", 0.3333, 0.8333, 0.1091], ["Si", 0.1667, 1.0, 0.1091], ["Si", 0.3333, 0.3333, 0.1091], ["Si", 0.5, 0.6667, 0.1091], ["Si", 0.5, 0.1667, 0.1091], ["Si", 0.6667, 0.5, 0.1091], ["Si", 0.8333, 0.8333, 0.1091], ["Si", 0.6667, 1.0, 0.1091], ["Si", 0.8333, 0.3333, 0.1091], ["Si", 0.0, 0.6667, 0.1091], ["Si", 0.0, 0.1667, 0.1091], ["C", 0.1667, 0.6667, 0.1228], ["C", 0.3333, 0.0, 0.1228], ["C", 0.1667, 0.1667, 0.1228], ["C", 0.3333, 0.5, 0.1228], ["C", 0.5, 0.8333, 0.1228], ["C", 0.5, 0.3333, 0.1228], ["C", 0.6667, 0.6667, 0.1228], ["C", 0.8333, 0.0, 0.1228], ["C", 0.6667, 0.1667, 0.1228], ["C", 0.8333, 0.5, 0.1228], ["C", 0.0, 0.8333, 0.1228], ["C", 0.0, 0.3333, 0.1228], ["Si", 0.1667, 0.6667, 0.1636], ["Si", 0.3333, 0.0, 0.1636], ["Si", 0.1667, 0.1667, 0.1636], ["Si", 0.3333, 0.5, 0.1636], ["Si", 0.5, 0.8333, 0.1636], ["Si", 0.5, 0.3333, 0.1636], ["Si", 0.6667, 0.6667, 0.1636], ["Si", 0.8333, 0.0, 0.1636], ["Si", 0.6667, 0.1667, 0.1636], ["Si", 0.8333, 0.5, 0.1636], ["Si", 0.0, 0.8333, 0.1636], ["Si", 0.0, 0.3333, 0.1636], ["C", 1.0, 0.5, 0.1772], ["C", 0.1667, 0.8333, 0.1772], ["C", 0.0, 0.0, 0.1772], ["C", 0.1667, 0.3333, 0.1772], ["C", 0.3333, 0.6667, 0.1772], ["C", 0.3333, 0.1667, 0.1772], ["C", 0.5, 0.5, 0.1772], ["C", 0.6667, 0.8333, 0.1772], ["C", 0.5, 1.0, 0.1772], ["C", 0.6667, 0.3333, 0.1772], ["C", 0.8333, 0.6667, 0.1772], ["C", 0.8333, 0.1667, 0.1772], ["Si", 1.0, 0.5, 0.2182], ["Si", 0.1667, 0.8333, 0.2182], ["Si", 0.0, 0.0, 0.2182], ["Si", 0.1667, 0.3333, 0.2182], ["Si", 0.3333, 0.6667, 0.2182], ["Si", 0.3333, 0.1667, 0.2182], ["Si", 0.5, 0.5, 0.2182], ["Si", 0.6667, 0.8333, 0.2182], ["Si", 0.5, 1.0, 0.2182], ["Si", 0.6667, 0.3333, 0.2182], ["Si", 0.8333, 0.6667, 0.2182], ["Si", 0.8333, 0.1667, 0.2182], ["C", 0.1667, 0.6667, 0.2318], ["C", 0.3333, 0.0, 0.2318], ["C", 0.1667, 0.1667, 0.2318], ["C", 0.3333, 0.5, 0.2318], ["C", 0.5, 0.8333, 0.2318], ["C", 0.5, 0.3333, 0.2318], ["C", 0.6667, 0.6667, 0.2318], ["C", 0.8333, 0.0, 0.2318], ["C", 0.6667, 0.1667, 0.2318], ["C", 0.8333, 0.5, 0.2318], ["C", 0.0, 0.8333, 0.2318], ["C", 0.0, 0.3333, 0.2318], ["H", 0.1667, 0.6667, 0.255], ["H", 0.3333, 0.0, 0.255], ["H", 0.1667, 0.1667, 0.255], ["H", 0.3333, 0.5, 0.255], ["H", 0.5, 0.8333, 0.255], ["H", 0.5, 0.3333, 0.255], ["H", 0.6667, 0.6667, 0.255], ["H", 0.8333, 0.0, 0.255], ["H", 0.6667, 0.1667, 0.255], ["H", 0.8333, 0.5, 0.255], ["H", 0.0, 0.8333, 0.255], ["H", 0.0, 0.3333, 0.255], ["Sn", 0.1266, 0.485, 0.8822], ["Sn", 0.6526, 0.7112, 0.7099], ["O", 0.6538, 0.3148, 0.63], ["O", 0.1811, 0.49, 0.6785], ["Sc", 0.8283, 0.3654, 0.9361], ["O", 0.4985, 0.5025, 0.6294], ["O", 0.5946, 0.3241, 0.6927], ["O", 0.8587, 0.3259, 0.6828], ["Sc", 0.5193, 0.3411, 0.9415], ["Sc", 0.16, 0.3298, 0.7108], ["Sc", 0.5585, 0.2094, 0.8833], ["O", 0.7547, 0.6322, 0.6879], ["Sn", 0.8373, 0.8298, 0.6556], ["Sc", 0.7831, 0.1087, 0.6931], ["Sc", 0.4051, 0.2314, 0.7126], ["O", 0.4365, 0.1269, 0.7498], ["N", 0.7284, 0.7753, 0.7506], ["O", 0.4339, 0.1629, 0.9159], ["Sn", 0.8118, 0.4764, 0.6953], ["O", 0.7507, 0.4637, 0.8472], ["O", 0.0093, 0.1821, 0.6841], ["O", 0.7228, 0.1776, 0.9098], ["N", 0.2517, 0.6537, 0.8539], ["O", 0.8395, 0.7444, 0.8999], ["Sc", 0.1576, 0.6652, 0.6546], ["O", 0.3341, 0.1709, 0.9649], ["O", 0.2832, 0.5973, 0.9121], ["O", 0.4646, 0.5103, 0.8177], ["O", 0.0629, 0.2919, 0.9011], ["O", 0.5057, 0.0055, 0.9629], ["O", 0.2797, 0.2804, 0.7387], ["O", 0.0278, 0.7696, 0.8559], ["Sc", 0.8656, 0.1571, 0.8802], ["O", 0.8428, 0.168, 0.6295], ["O", 0.881, 0.9178, 0.8002], ["N", 0.132, 0.9547, 0.7495], ["O", 0.4923, 0.994, 0.6283], ["N", 0.4941, 0.5031, 0.9599], ["O", 0.3238, 0.6715, 0.966], ["Sc", 0.2938, 0.6585, 0.7154], ["O", 0.31, 0.9094, 0.8036], ["Sn", 0.0306, 0.5411, 0.7622], ["Sc", 0.8115, 0.326, 0.8258], ["Sc", 0.7528, 0.963, 0.8232], ["N", 0.7144, 0.8823, 0.683], ["O", 0.4457, 0.606, 0.6982], ["O", 0.8531, 0.0214, 0.9178], ["Sn", 0.2597, 0.1535, 0.7732], ["O", 0.1648, 0.8208, 0.6293], ["O", 0.1408, 0.4704, 0.7374], ["Sn", 0.9932, 0.9106, 0.8769], ["Sn", 0.6696, 0.0057, 0.9384], ["N", 0.5973, 0.2485, 0.8056], ["O", 0.904, 0.0111, 0.8582], ["Sc", 0.8431, 0.8304, 0.9404], ["O", 0.5356, 0.8252, 0.8273], ["O", 0.7487, 0.112, 0.7349], ["O", 0.5879, 0.0523, 0.6788], ["Sc", 0.322, 0.9068, 0.7601], ["Sn", 0.6619, 0.9256, 0.7578], ["Sc", 0.5123, 0.1637, 0.6567], ["Sc", 0.0556, 0.1676, 0.9349], ["O", 0.6956, 0.4154, 0.9103], ["O", 0.8336, 0.4574, 0.7386], ["O", 0.9817, 0.683, 0.7876], ["N", 0.6733, 0.0525, 0.7906], ["O", 0.302, 0.308, 0.6823], ["O", 0.8356, 0.68, 0.6297], ["O", 0.6659, 0.8328, 0.6287], ["Sc", 0.8463, 0.5701, 0.8836], ["O", 0.9915, 0.5316, 0.9075], ["O", 0.1676, 0.8298, 0.9649], ["O", 0.3152, 0.7955, 0.6833], ["O", 0.1096, 0.0213, 0.9111], ["O", 0.1754, 0.3306, 0.6299], ["O", 0.3048, 0.0618, 0.6864], ["Sc", 0.2666, 0.0022, 0.9346], ["O", 0.1908, 0.6108, 0.7953], ["O", 0.9955, 0.9996, 0.6292], ["O", 0.1695, 0.732, 0.7375], ["O", 0.8923, 0.3648, 0.786], ["Sc", 0.9984, 0.326, 0.6536], ["O", 0.5401, 0.8431, 0.9095], ["Sc", 0.1598, 0.6614, 0.9401], ["O", 0.4527, 0.2862, 0.8622], ["Sc", 0.139, 0.7361, 0.8209], ["O", 0.9949, 0.5001, 0.9649], ["O", 0.9999, 0.9975, 0.9651], ["O", 0.7258, 0.1247, 0.8463], ["Sc", 0.1652, 0.1129, 0.6611], ["O", 0.8395, 0.6772, 0.9645], ["Sc", 0.5145, 0.0268, 0.8218], ["Sn", 0.3775, 0.8123, 0.8835], ["O", 0.1533, 0.3195, 0.9643], ["O", 0.452, 0.8183, 0.7451], ["Sc", 0.1432, 0.8585, 0.7021], ["O", 0.9595, 0.3631, 0.8569], ["O", 0.0206, 0.916, 0.6801], ["O", 0.3308, 0.1569, 0.6303], ["O", 0.2458, 0.8322, 0.9115], ["Sc", 0.3728, 0.6319, 0.8179], ["Sc", 0.5201, 0.8676, 0.6587], ["Sc", 0.6964, 0.2378, 0.7644], ["O", 0.0148, 0.6453, 0.686], ["Sc", 0.3543, 0.4843, 0.6577], ["O", 0.4477, 0.0026, 0.8646], ["Sc", 0.4621, 0.655, 0.9396], ["Sn", 0.5433, 0.3828, 0.8264], ["N", 0.661, 0.83, 0.9609], ["Sn", 0.9342, 0.8306, 0.7689], ["O", 0.0135, 0.4952, 0.6288], ["O", 0.343, 0.6681, 0.631], ["O", 0.6729, 0.3354, 0.9657], ["O", 0.8323, 0.1808, 0.9634]]}, "definitions": "The barrier for holes is the channel's valence edge less the insulator's, and that for electrons is the insulator's conduction edge less the channel's. By our own rule, the glass's valence edge passes over one filled level for every 20 anions, which in oxides usually puts it 0.2 to 0.7 eV under the highest, and with nitrogen can put it further. Its conduction edge passes over up to as many empty levels that are spread over fewer than ten atoms.", "notes_on_the_results": {"why_null": "Most of this design's stacks have no gap, so charge can cross their interfaces and pin the line-up. The mean barriers are left null, as are those of each stack with no gap."}, "run_times": ["r²SCAN and HSE06 on the channel's crystal (8 atoms): 8 s on 16 vCPUs (Intel Xeon).", "melt, quench and vibrations of the glass with PET-MAD, 6 runs (103 atoms): 1,236 to 3,499 s each on 4 vCPUs (AMD EPYC, Intel Xeon).", "r²SCAN relaxation of the glass in the DFT code, 6 runs (103 atoms): 141 to 902 s each on 16 vCPUs (AMD EPYC, Intel Xeon).", "levels of the glass in the DFT code, once with HSE06 and twice with dielectric-dependent PBE0, 6 runs (103 atoms): 292 to 436 s each on 16 vCPUs (AMD EPYC, Intel Xeon).", "melt and quench of the insulator on the channel with PET-MAD, 10 runs (282 atoms): 627 to 1,756 s each on 16 vCPUs (AMD EPYC, Intel Xeon).", "r²SCAN relaxation of the stack in the DFT code, 10 runs (378 atoms): 226 to 593 s each on 16 vCPUs (AMD EPYC, Intel Xeon)."]}